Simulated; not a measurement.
{"formula": "Pt2TeSe3", "space_group": "C2/m", "property": "relaxed structure and formation energy", "method": {"name": "r²SCAN+rVV10", "program": "our DFT code", "known_error": "On layered crystals in our tests, it missed measured formation enthalpies by 0.08 eV per atom and volumes by 1.9% on average. Its competing phases and elements may have used any of our builds. Put on one zero, their energies agreed within 0.13 meV per atom in nine of ten, but about one magnetic run in fifty ended in another state."}, "notes": ["The values with spin–orbit coupling rest on a further run, with no atom moved. All the others leave it out. In our tests on six compounds, our DFT code and VASP differed by 0.01 eV per atom on average in the coupling's effect on the formation energy.", "The hull is built from a list of measured and predicted phases of these elements, in the same method. Most of those were relaxed by a learned potential and then loosely by DFT, which in a few left the potential's cell as it was.", "In our tests the cohesive energies of 22 transition metals missed by 0.4 eV per atom on average, and a compound carries its elements' errors in proportion.", "A label such as Pt1 counts that element's sites, in the structure's order.", "The formation energy is relative to fcc Pt, trigonal Te and trigonal Se.", "Our list of phases has no other structure of this formula, so none was compared.", "Without spin–orbit coupling, a narrow gap in r²SCAN+rVV10 of a compound of Sb, Te, Hg or Tl can be too wide as well as too narrow."], "caution": "Some of these results are doubtful; see the notes after them.", "structure": {"cell": {"a": 15.853, "b": 3.764, "c": 13, "beta": 131.43}, "sites": [["Pt", "4i", 0.2456, 0, 0.1201], ["Pt", "4i", 0.253, 0, 0.6249], ["Te", "4i", 0.1233, 0, 0.1916], ["Se", "4i", 0.1472, 0, 0.7079], ["Se", "4i", 0.362, 0, 0.5468], ["Se", "4i", 0.3615, 0, 0.0506]], "relaxed_in": "r²SCAN+rVV10", "before_relaxation": {"source": "a calculated one from the Alexandria database", "space_group": "C2/m", "cell": {"a": 16.328, "b": 3.823, "c": 13.211, "beta": 127.57}, "sites": [["Pt", "4i", 0.2411, 0, 0.1163], ["Pt", "4i", 0.2582, 0, 0.6291], ["Te", "4i", 0.1276, 0, 0.2007], ["Se", "4i", 0.1633, 0, 0.7256], ["Se", "4i", 0.3488, 0, 0.5271], ["Se", "4i", 0.3533, 0, 0.0419]]}}, "values": {"formation_energy_eV_per_atom": -0.405, "energy_above_hull_meV_per_atom": 34, "cohesive_energy_eV_per_atom": 4.21, "band_gap_eV": 0.11, "gap_is_direct": false, "least_direct_gap_eV": 0.78, "density_g_per_cm3": 8.62, "volume_Å3_per_atom": 24.23, "magnetic_order": "none", "formation_energy_with_spin_orbit_eV_per_atom": -0.393, "band_gap_with_spin_orbit_eV": 0.05, "least_direct_gap_with_spin_orbit_eV": 0.66, "dimensions_of_bonding": 2, "is_polar": false, "nearest_neighbours_Å": {"Pt–Se": 2.52, "Pt–Te": 2.62}, "neighbours": {"Pt1": "5 Se (2 at 2.52 and 3 at 2.53 Å) and 1 Te at 2.65 Å [PtSe₅Te octahedron, angles 84 to 96°]", "Pt2": "4 Se (2 at 2.52 and 2 at 2.54 Å) and 2 Te at 2.62 Å [PtSe₄Te₂ octahedron, angles 85 to 96°]", "Te": "3 Pt (2 at 2.62 and 1 at 2.65 Å)", "Se1": "3 Pt (1 at 2.52 and 2 at 2.53 Å)", "Se2": "3 Pt (1 at 2.52 and 2 at 2.54 Å)", "Se3": "3 Pt (2 at 2.52 and 1 at 2.53 Å)"}, "shortest_distances_of_other_pairs_Å": {"Pt–Pt": 3.7}, "lowest_mixture_of_other_formulas": [{"formula": "PtSe2", "space_group": "P-3m1", "share_of_atoms": 0.75, "formation_energy_eV_per_atom": -0.443, "structure_is_from": "the Materials Project"}, {"formula": "PtTe2", "space_group": "P-3m1", "share_of_atoms": 0.25, "formation_energy_eV_per_atom": -0.427, "structure_is_from": "the Materials Project"}], "energy_above_that_mixture_meV_per_atom": 34}, "notes_on_the_results": {"notes": ["DFT reaches this structure both by itself and after a learned potential has taken the relaxation's first steps. No distortion of lower symmetry was looked for, except any that an order of spins or orbitals brings, so the crystal may be unstable against one.", "With a gap as narrow as this crystal's, r²SCAN+rVV10 can put the wrong valley lowest, as it does in Ge.", "Through its 1 Te and 5 Se, Pt1 shares edges with 6 Pt. Through its 2 Te and 4 Se, Pt2 shares edges with 6 Pt.", "The strongest bonds, judged by their lengths, form layers, and the shortest contact between those is Te–Se at 3.75 Å.", "No moments survive from a start with parallel spins.", "The band gap is indirect, from a point near k = (0.22, 0.04, −0.33) to a point near k = (0.97, 0.27, −0.51). The least direct gap lies at a point near k = (0.19, 0.01, 0.34). Here k is in the reciprocal axes of the conventional cell."]}, "run_times": {"relaxation_and_ground_state": ["The learned potential PET-MAD, first guess at the structure, which DFT may not use (12 atoms): 15 s on 4 vCPUs (AMD EPYC).", "Our DFT code, r²SCAN+rVV10 single point, 5 runs (12 atoms): from 11 s (48 k-points, light settings) to 28 s (36 k-points, spin-polarised) on 4 vCPUs (AMD EPYC), summing to 95 s.", "Our DFT code, r²SCAN+rVV10 single point, 2 runs (12 atoms, 160 k-points): 9 to 12 s each on 16 vCPUs (AMD EPYC).", "Our DFT code, r²SCAN+rVV10 relaxation, 4 runs (12 atoms): from 10 s (36 k-points, 4 steps) to 24 s (81 k-points, 8 steps) on 16 vCPUs (AMD EPYC), summing to 60 s.", "Our DFT code, r²SCAN+rVV10 single point with band energies, 5 runs (12 atoms, 80 k-points): from 11 s (bands at 15 k-points) to 15 s (bands at 127 k-points) on 16 vCPUs (AMD EPYC), summing to 62 s.", "Our DFT code, r²SCAN+rVV10+SOC single point with band energies (12 atoms, 48 k-points, bands at 14 k-points): 22 s on 16 vCPUs (AMD EPYC).", "Together these used 51 vCPU-minutes."]}}